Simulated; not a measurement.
{"formula": "Sc2TaNbGe2", "space_group": "P-4m2", "property": "Bader charges", "method": {"name": "r²SCAN, with Bader's analysis of the density", "program": "our DFT code", "known_error": "In our tests on over 100 crystals, our DFT code's and VASP's mean charges of an element differed by 0.01 e in the median, and by about 0.3 e at most, in perchlorates, where our DFT code's match a calculation with all the electrons."}, "notes": ["A Bader charge is not an oxidation state: in a salt it's usually smaller, and in an alloy it also counts how the atoms share the space.", "Our own script averages the atoms' charges, and gives any maximum of the density on a bond between two like atoms of a non-metal or metalloid to those atoms.", "Electrons between the atoms, as in an electride, count as an atom's unless the density has a maximum there.", "The values leave out spin–orbit coupling.", "The remaining notes are on the crystal's structure and ground state.", "r²SCAN can give a metal moments that are too large, or that the real one lacks, and can choose the wrong order."], "values": {"mean_charges_e": {"Sc": 1.51, "Ta": 0.32, "Nb": 0.38, "Ge": -1.86}, "mean_basin_volumes_Å3": {"Sc": 12.2, "Ta": 18.2, "Nb": 17.0, "Ge": 27.1}}, "structure": {"cell": {"a": 3.912, "c": 7.44}, "sites": [["Sc", "2g", 0, 0.5, 0.3524], ["Ta", "1a", 0, 0, 0], ["Nb", "1b", 0.5, 0.5, 0], ["Ge", "2g", 0, 0.5, 0.7369]], "relaxed_in": "r²SCAN", "starting_structure": "a calculated one from the Open Quantum Materials Database"}, "ground_state": {"method": "r²SCAN", "program": "our DFT code", "energy_above_hull_meV_per_atom": 0, "magnetic_order": "ferromagnetic"}, "run_times": {"this_property": ["Our DFT code, r²SCAN single point with Bader charges (6 atoms, 784 k-points, spin-polarised): 82 s on 4 vCPUs (AMD EPYC)."]}}